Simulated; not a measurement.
{"formula": "CuTh2(PO4)3", "space_group": "C2/c", "property": "lattice thermal conductivity", "of": {"temperature_K": 300}, "method": {"name": "the phonons' Boltzmann equation with three-phonon, four-phonon and isotope scattering, and wave-like tunnelling between branches, on forces from r²SCAN", "program": "The DFT code, phono3py 4.13 and FourPhonon 1.3, with our own scripts for the force constants", "known_error": "Our test against measurement left out runs that failed such a check."}, "notes": ["An element's sites are numbered in the order in which the structure lists them.", "Wavevectors q are in the reciprocal axes of the conventional cell.", "The vibrations are calculated without spin–orbit coupling, which can shift them with such heavy atoms.", "The remaining notes are on the crystal's structure and ground state.", "r²SCAN puts Cu's and Ag's filled d levels too high, so such a compound's gap is typically 0.8 to 1.5 eV too narrow, and can close."], "caution": "Some of these results are doubtful; see the notes after them.", "values": {"conductivity_W_per_m_K": null}, "structure": {"cell": {"a": 22.249, "b": 6.758, "c": 7.059, "beta": 109.77}, "sites": [["Cu", "4a", 0, 0, 0], ["Th", "8f", 0.1398, 0.3535, 0.1239], ["P", "4e", 0, 0.3571, 0.25], ["P", "8f", 0.1813, 0.182, 0.6685], ["O", "8f", 0.0351, 0.2219, 0.1424], ["O", "8f", 0.0523, 0.4837, 0.3923], ["O", "8f", 0.1451, 0.0128, 0.1123], ["O", "8f", 0.1522, 0.3144, 0.7971], ["O", "8f", 0.1718, 0.3123, 0.4807], ["O", "8f", 0.2484, 0.3544, 0.2168]], "relaxed_in": "r²SCAN", "starting_structure": "a measured one from the Crystallography Open Database"}, "ground_state": {"method": "r²SCAN", "program": "dft", "energy_above_hull_meV_per_atom": 0, "magnetic_order": "none"}, "notes_on_the_results": {"notes": ["The conductivity isn't settled, since the mesh of phonons is too coarse for it.", "The solution itself came to 1.44 W/(m K), as a mean over directions. That and the figures below may be far off, and count as no values. The force constants were fitted to the forces in 70 randomly displaced supercells, with Born charges found by perturbation theory with r²SCAN.", "By direction, the solution came to 1.31 W/(m K) along a, 1.55 along b and 1.52 along c, and its principal values are 1.23, 1.53 and 1.55. The lowest lies 11° from the normal to b and c. These values by direction aren't settled, since the mesh of phonons is too coarse for them.", "The heat capacity is 2.03 MJ/(m³ K). In displacements as large as classical thermal motion's, the cubic forces are 13% of the harmonic ones. The strongest bonds set that figure, which says little of a loosely held atom. Over all the modes, most of which carry little heat, the phonons' widths are on average 3.4% of their frequencies. Four-phonon collisions make 27% of the scattering of those that carry the heat.", "Half of the heat is carried by phonons below 63 cm⁻¹, and nine tenths below 319, in a spectrum that reaches 1235 and whose widest gap runs from 695 to 924. Half is carried by free paths of over 5.4 nm, in modes that hold 1.3% of the heat capacity. Half is carried by phonons that are faster than 2.2 km/s, and half by those that live longer than 2.6 ps. These medians follow whichever modes still carry the heat, so more scattering can raise them.", "By frequency, in steps of 100 cm⁻¹ from zero, the shares of the heat are 71, 12, 7, 4, 1 and 2%, with 3% above 600. By branch, counted from the lowest at each wavevector, the first 6 carry 13, 19, 11, 2, 4 and 3%, and the other 102 together 49%.", "These are the 8 modes with the largest shares of the heat on this mesh of 150 wavevectors, each with its number of equivalent wavevectors, its frequency, speed and lifetime, and their joint share: branch 2 at q = (0, 1/5, 0), ×2, 27 cm⁻¹, 2.6 km/s, 30 ps, 5.2%; branch 3 at q = (1/3, 0, 0), ×2, 30 cm⁻¹, 5.3 km/s, 16 ps, 4.8%; branch 1 at q = (2/5, 0, −1/5), ×2, 27 cm⁻¹, 3.5 km/s, 12 ps, 3.3%; branch 7 at q = (1/3, 1/5, 0), ×4, 66 cm⁻¹, 4.0 km/s, 4.8 ps, 3.2%; branch 7 at q = (0, 1/5, 0), ×2, 63 cm⁻¹, 4.7 km/s, 5.7 ps, 3.2%; branch 2 at q = (2/5, 0, −1/5), ×2, 28 cm⁻¹, 2.7 km/s, 16 ps, 2.6%; branch 2 at q = (1/15, 0, −1/5), ×2, 27 cm⁻¹, 2.9 km/s, 9.3 ps, 1.8%; branch 1 at q = (1/3, 1/5, 0), ×4, 29 cm⁻¹, 2.6 km/s, 6.0 ps, 1.6%. The modes nearest Γ also stand for the longer waves that the mesh misses, so their shares, and those of the lowest frequencies, depend on the mesh. The four-phonon rates are sampled at random, so the lifetime and share of a mode that is scattered mostly that way can be far off.", "It would be 33% higher without four-phonon scattering, the same with one isotope of each element, and the same by relaxation times, which treat every collision as resisting the flow. Tunnelling between modes gives 31% of it, or 0.45 W/(m K), which is left out of the shares of the heat above. Our own correction for the longest sound waves, which phono3py's mesh samples poorly, gives 9% of the conductivity. In grains of 100 nm, whose walls scatter every phonon, it is 1.30 W/(m K), or 90% as much. That includes 0.45 W/(m K) of tunnelling, which was calculated again with the walls' scattering added to the modes' widths. Of the heat in those grains, tunnelling aside, half is carried below 67 cm⁻¹ and nine tenths below 352, and the lowest three branches carry 36%. Tunnelling isn't calculated again for the mean values without four-phonon scattering and with one isotope of each element, but is held at 0.45 W/(m K).", "By the fitted force constants, the lowest optical mode at Γ is 39 cm⁻¹, with 49% of its kinetic energy on Cu, 31% on O (16% on O1 and 10% on O2) and 13% on Th; and the lowest mode of the waves that double the cell, at the zone-boundary point q = (1, 0, 0), is 26 cm⁻¹, moving the atoms mostly along c, with 70% of its kinetic energy on Th and 20% on O. Under 40 cm⁻¹ the fit can be off by tens of cm⁻¹, and can hide a weak instability. A mode can be low because its atoms are heavy, so these shares needn't show which atom is held most loosely.", "A separate calculation of its harmonic spectrum, by frozen waves, found no imaginary mode at its own wavevectors."]}, "run_times": {"this_property": ["Drawing of randomly displaced supercells: 5 s on 4 vCPUs (Intel Xeon).", "r²SCAN single point, 74 runs: from 17 s (144 atoms, 2 k-points) to 97 s (180 atoms, 4 k-points) on 16 vCPUs (Intel Xeon), summing to 48 min.", "r²SCAN DFPT permittivity and Born charges with their ground state (36 atoms, 20 k-points, further k-points of its own for the field's response): 48 s on 16 vCPUs (Intel Xeon).", "phono3py and FourPhonon, phonon Boltzmann transport with three-phonon scattering and randomly sampled four-phonon processes, after a fit of force constants to given forces (36 atoms, 150 three-phonon q-points): 14 min on 16 vCPUs (Intel Xeon).", "Together these used 17 vCPU-hours."]}}